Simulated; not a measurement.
{"film": "Mo3Si", "face": "Mo₃Si(110)", "precursor": "MoF6", "co_reactants": ["SiH2Cl2"], "about": "A calculated cycle of thermal atomic layer deposition (ALD), in growth on one face of the film itself, so it says nothing of nucleation on another material. Its values are calculated, and use a measurement only where they say so. The precursor and the process may never have been tried, and volatility wasn't calculated. * marks an adsorbed species, (g) a gas and (s) a solid. Formulas show which atoms are joined, and no multiple bonds.", "caveat": "In rev-vdW-DF2's tests of this slab with Cl, CO and an adatom, a finer k-mesh than the energies' moved an energy of adsorption by up to 0.008 eV (0.5%), a wider cell (where the site was the same) by 0.005 eV (0.3%), and more held layers by 0.05 eV (3.1%), where the percentages are of those energies' mean size.", "series": ["Thermal ALD on Mo₃Si(110) with SiH2Cl2, in which the metal's precursor changes", "Thermal ALD on Mo₃Si(110) from MoF6, in which the co-reactant changes", "Thermal ALD from MoF6 and SiH2Cl2, in which the film or its face changes"], "conditions": "MoF6 at 10 Pa for 2 s, then SiH2Cl2 at 100 Pa for 10 s, each followed by 5 s in vacuum.", "method": {"slab": "The slab was cut from the crystal at rev-vdW-DF2's lattice (a = 4.891 Å), and is 6.7 Å thick, with its lowest 44% of atoms held and Si outermost. In rev-vdW-DF2 it had the lowest surface energy of 15 endings of 5 low-index faces that aren't polar, each in its smallest cell, at chemical potentials midway between those of the film's equilibria with its two neighbouring solids.", "dft": "Plane-wave PAW DFT in our DFT code. Each adsorbed fragment and each step was calculated alone on a slab about 11 to 14 Å wide. Learned potentials proposed poses and paths, and rev-vdW-DF2 gave the structures and the adsorbates' harmonic vibrations. r²SCAN+rVV10, optB88-vdW and RPBE are single points on those. optB88-vdW is close kin to rev-vdW-DF2, so their agreement shows little. RPBE has no dispersion, and can leave a molecule unbound on those structures, which acts as a false barrier to its landing, so its kinetics means little for bulky precursors.", "network": "The steps were listed by rule: the loss of each ligand, the scissions of small fragments, chosen transfers of H and of ligands, and the ways to volatile products. A step outside that list may be faster. A metal complex or silane that any of our cycles doses is taken only in the pose in which it lands, even where a step makes it on the face. Some have a form that is lower by 0.2 to about 2 eV, so such a step can be far too slow.", "rates": "Harmonic transition-state theory, on the adsorbates' own modes less a saddle's lowest, with those under 50 cm⁻¹ raised to that, and ideal gases with their full entropy. There's no tunnelling, and equivalent paths count once. Diffusion and a molecule's landing in its adsorbed state are assumed to have no barrier. An atom joins or leaves a solid, with no barrier, as a bare adatom. On a flat face a lone one usually lies well above the solid, so the last ligand may leave more easily at a real step or island. A metal atom can also do so with one of the face's O, as at a kink, and in a further run with one halogen. Either can give etching, which may or may not be real. Where DFT's layers of a compound film's own elements, or of Al or Zn, gather into islands, atoms also pass straight between those and the solids, which can speed etching as well as growth, though a step's values are a lone adatom's. Other atoms first have to leave theirs.", "simulation": "Our own mean-field rate equations, with 15 sites a nm² and nothing fitted to measurements, ran from the clean face for up to 100 cycles. Residues can go on building up for thousands, so even a growth that isn't marked as still changing may later fall, or stop. By-products never return, one with a metal, Si or B but no C or H leaves no faster than its vapour pressure in that functional allows (where it isn't also a reactant, and the calculated solids and 100 Pa of O2 can make it up; RPBE's is often many powers of ten above the others', and can give false etching), and the face keeps its structure. In a cycle, residues stay on top and block the face, and a solid that their chemical potentials favour is only noted. The precursor was also run by itself, on the steps that all its cycles on this face share, and once more with its metal's carbides, nitrides, oxides and phosphides free to grow and one atomic layer of the film within reach. Any carbon of its own can also become graphite, with no barrier, in a third such run, and in no other. In those three its own O, and its N except on a nitride, are crowded as its other fragments are. No other solid has a surface of its own, so the model can miss the growth of an oxide that ends a real window. The cycles ended sooner only where they repeated exactly, or were very slow to integrate. Any others are marked as still changing if their deposit varied by over 5% plus 0.005 atoms a nm² in the last 30, unless they swing. A swing's mean can depend on the time steps. The metal and each calculated compound of the film's two elements can grow, with no barrier to nucleation or to mixing, though a bare metal atom reaches a compound only through its pure solid, and one atomic layer of the earlier film can react in each cycle, or in the whole of a reactant's run by itself. Many windows rest on that depth. Si or B that nothing takes up stays adsorbed, so its dose limits itself by assumption. Bare foreign adatoms that are under 1e-20 a site name no solid, unless the face also holds islands of them, or bare carbon chains.", "crowding": "A fragment's binding weakens as in DFT's layers of it, or of one with the same two or more atoms other than H, and steeply beyond the densest, which a small cell can make too sharp for a large ligand. Any other, and NH3, is raised by the layer's spreading pressure times its van der Waals footprint, and if it's volatile by at most its binding. Any attraction in DFT's layers is left out, unless single atoms gather into islands. A gas with a calculated vapour pressure counts as volatile above 1e-4 Pa, a sharp switch that can itself start or stop the growth. Only this cycle's own layers lend their curves, so another cycle on this face may crowd the same fragment differently. A molecule that may lie on top of the layer takes almost no room, so one that evaporates slowly can pile up past a layer. A metal complex's saddle is raised as its reactants are, and any other by the mean of its two sides. There are no hydrogen bonds between unlike species, so NH3 and H2O are hindered too much. In 5678 of our rev-vdW-DF2 calculations of a fragment or a saddle in a layer of another, made after this rule was chosen, the mean rise was 0.52 eV, and 0.80 eV by this rule, whose mean error was 0.50 eV (77% of the rises' mean size). 40% of those layers were of O, CO, Cl or F, and 75% on pure metals. A full layer can jam, since a step's products need their whole size in it, which can give a false lack of growth. Growth can be very sensitive to those sizes: making one residue 7% smaller cut one cycle's a hundredfold, and giving fragments that differ only in H their own sizes, in place of one, moved some onsets by over 200 K, in several functionals alike. The model also assumes that H crowds only H, that bare metal atoms crowd only each other, that a co-reactant's own O, N, halogen, Si, B, Al or Zn species crowd only each other (but for O beside a halide or oxide precursor), and that all the rest crowd each other. In DFT's layers those groups do crowd each other. The assumption stands in for a real layer's defects and for reactions on top of it, so the groups' amounts can add up to more than a real face holds. One further run has a single group."}, "checks_against_measurements": ["This model missed our pass mark against published processes (70% of each outcome right, and temperatures within 50 K, better than guessing their median and 75% in order). So did an earlier version, whose cases guided its changes. It ran at its own doses, on flat faces, and is fitted to no case, but wasn't built blind to any. Growth counted, self-limited or not, at any temperature that the paper tried, unless one foreign solid stayed favoured. The figures are rev-vdW-DF2's. Its new cases are too few for a pass. Of 6 processes that grew the metal, it grew it in 3, but all of those are just old cases with one more dose. In 6 that grew an oxide or a nitride, it grew no metal, but nothing else either. For 7 precursors, its temperatures of decomposition were a mean 219 K from the published ones (42% of the absolute temperature; +162 K with its sign), or 120 K (23%; +40 K) if their carbon can become graphite, against 85 K for guessing their median. Many of the published ones are only upper bounds, and one is disputed. On the old cases, which are no test of the changes, it grew the metal in 19 of the 24 that did (RPBE in 4, and rev-vdW-DF2 in 2 if every adsorbate crowds every other), and wrongly in 3 of the 11 that didn't. It was off by 78 K (16%; +58 K) in 18 lowest reported temperatures of growth, against 47 K for guessing, and by 267 K (50%; +255 K) in 8 of decomposition, or 126 K (24%; +37 K) with graphite, against 86 K. Temperatures outside 50 to 650 °C count as those ends, and without graphite 9 of the 15 precursors didn't decompose below 650 °C. Most of the processes that grew the metal burn the ligands of Ru, Rh or Ir, and none confirms the model's growth from a chloride, or of a silicide or an aluminide.", "Against the tabulated enthalpies of 26 whole reactions of 12 precursors (halides, carbonyls and RuO₄), for each molecule of precursor, the mean absolute error was 1.57 eV (47% of the mean size) in rev-vdW-DF2, 1.59 (47%) in r²SCAN+rVV10, 1.94 (57%) in optB88-vdW and 1.76 (52%) in RPBE. Every one was too far uphill in every method, so the methods' spread doesn't show this error. VASP repeated three of them in all but RPBE, and was a further 0.05 to 0.36 eV uphill (2% to 13% of the error). In rev-vdW-DF2, 93 differences between them of over 0.3 eV (5.1 on average) were 15% off, and 95% had the right sign. So rev-vdW-DF2 missed our pass mark (0.5 eV and 15%). For 3 that burn two precursors' ligands, the mean absolute error was 5.53 eV (8.9% of the mean size) in rev-vdW-DF2, 4.46 (7.1%) in r²SCAN+rVV10, 5.67 (9.1%) in optB88-vdW and 4.88 (7.8%) in RPBE. So rev-vdW-DF2 missed our pass mark (the same).", "Against 15 barriers of small molecules on Ru, Rh, Ir and NiAl, derived from measurements (three are those of functionals that match molecular beams, one of them RPBE), the mean absolute error was 0.41 eV (46% of the mean size) in rev-vdW-DF2, 0.50 (55%) in r²SCAN+rVV10, 0.35 (39%) in optB88-vdW and 0.16 (18%) in RPBE. On average rev-vdW-DF2 put the 7 from the gas 0.56 eV (77%) too low, the 5 splittings on the surface 0.29 eV (31%) too low and the 3 recombinations 0.28 eV (22%) too high. In rev-vdW-DF2, 29 differences between them of over 0.2 eV (0.87 on average) were 58% off, and 86% had the right sign. So rev-vdW-DF2 missed our pass mark (0.2 eV and 25%, with differences under 50% off and 85% right in sign). RPBE met it. Trends between faces are barely tested. No measured case had a halogen, a precursor or a large ligand, or was on Mo or a silicide.", "Against 9 binding energies of H, O and small molecules on Ru, Rh and Ir, derived from measurements, the mean absolute error was 0.33 eV (29% of the mean size) in rev-vdW-DF2, 0.49 (43%) in r²SCAN+rVV10, 0.33 (29%) in optB88-vdW and 0.29 (25%) in RPBE. In rev-vdW-DF2, all of them were too strong. RPBE's error is mostly that of NH₃ and two alkanes, which it binds too weakly or not at all. In rev-vdW-DF2, 7 differences between them of over 0.2 eV (0.61 on average) were 25% off, and 100% had the right sign. So rev-vdW-DF2 missed our pass mark (0.2 eV and 25%, with differences under 50% off and 85% right in sign). Trends between faces are barely tested. No measured case had a halogen, a precursor or a large ligand, or was on Mo or a compound."], "this_network": {"fragments": 50, "steps": {"with a saddle": 64, "with no saddle on their lowest proposed path": 3, "with an estimated top": 1, "dropped, since a fragment of theirs falls apart by itself": 2}, "layers": 9}, "how_steps_are_given": "Each functional's list is the reaction energy and the barrier (electronic, in eV), and log10 of the rate constant per second at 200, 300 and 400 °C. All are for the bare face, and count from reactants that lie apart, so crowding changes them. A rate is the constant times each reactant's coverage, and a landing's is for one site at its dose's pressure. The bonds and the prefactor are rev-vdW-DF2's, and the prefactor goes with the electronic barrier at 300 °C. The lists of fastest steps rank only scissions, chosen transfers and desorption, and not additions or most other reverse steps, which may be faster.", "cycle": {"simulation": "rev-vdW-DF2's at 250 °C", "outcome": "self-limited growth, off the film's composition; a dose converts or removes nearly all of the main solid within reach, so the amounts may depend on that assumed depth", "its last cycle's balance for each Mo atom, to two figures, without traces but with side reactions, which an endless supply of gas can make huge": "2.9 MoF6(g) + 1800 SiH2Cl2(g) → MoSi2(s) + 1.8 MoF5(g) + 2.7 SiCl4(g) + 0.32 SiCl3F(g) + 0.28 SiCl2F2(g) + 1.4 SiF4(g) + 2.2 SiHCl3(g) + 0.17 SiHF3(g) + 1800 SiCl2(g) + 0.4 SiF2(g) + 1800 H2(g) + 0.1 HCl(g)", "route": "One closed route along that cycle's net flows, for one unit of MoSi2. Others run beside it, so its net reaction needn't be the balance.", "net": {"reaction": "MoF6(g) + 7 SiH2Cl2(g) → MoSi2(s) + 7/2 SiCl4(g) + 3/2 SiF4(g) + 7 H2(g)", "electronic energy, and free energy at 200, 300 and 400 °C with each gas at 1 bar, in eV": {"rev-vdW-DF2": [-8.02, -9.56, -9.82, -10.1], "r²SCAN+rVV10": [-8.59, -10.13, -10.39, -10.67], "optB88-vdW": [-7.42, -8.96, -9.23, -9.5], "RPBE": [-6.86, -8.4, -8.67, -8.95]}, "agreement": "The functionals agree on the sign at 300 °C, where they differ by up to 1.72 eV, or 18% of its mean size.", "by_other_methods": {"about": "Enthalpy at 298 K, partly from measurement. The gases and the solid's free atoms are in each method, in Gaussians, with rev-vdW-DF2's vibrations. The atoms condense by their elements' measured enthalpies of sublimation (CRC Handbook, 2000), and a compound forms from its elements in rev-vdW-DF2. It has no spin–orbit coupling, whose lowering of a heavy atom would put deposition further downhill. No rate or simulation uses it. Against the tabulated enthalpies of 12 reductions of gaseous halides and oxides by H₂, the mean absolute error was 0.46 eV (20% of the mean size) in ωB97M-V, 0.55 (23%) in ωB97M(2) and 0.35 (15%) in CCSD(T). So ωB97M-V missed our pass mark (0.5 eV and 15%). On the 26 reactions by which the slabs' methods were checked, the mean absolute error was 0.72 eV (21% of the mean size) in ωB97M-V, 0.85 (25%) in ωB97M(2) and 0.32 (9.4%) in CCSD(T). On the 3 that burn ligands, the mean absolute error was 1.68 eV (2.7% of the mean size) in ωB97M-V, 1.68 (2.7%) in ωB97M(2) and 0.32 (2.1%) in CCSD(T) (on the 1 that gave a value). No scored case had Rh or Ir.", "enthalpy_at_25_°C_eV": {"CCSD(T)": -11.27, "ωB97M-V": -10.41, "ωB97M(2)": -10.02}}}, "doses": [{"dose": "MoF6", "sum": "MoF6(g) + 3/2 Si* → Mo(s) + 3/2 SiF4(g)", "steps": [{"step": "MoF6(g) → MoF6*", "rev-vdW-DF2": [-1.98, 0.0, 3.7, 3.7, 3.7], "r²SCAN+rVV10": [-2.59, 0.0, 3.7, 3.7, 3.7], "optB88-vdW": [-2.22, 0.0, 3.7, 3.7, 3.7], "RPBE": [-1.26, 0.0, 3.7, 3.7, 3.7]}, {"step": "MoF6* → MoF5* + F*", "rev-vdW-DF2": [-1.3, 0.56, 5.3, 6.4, 7.1], "r²SCAN+rVV10": [-1.1, 0.92, 1.5, 3.2, 4.4], "optB88-vdW": [-1.13, 0.66, 4.2, 5.5, 6.3], "RPBE": [-0.77, 1.03, 0.3, 2.2, 3.6], "bonds_at_the_saddle": "Mo–F 2.58 Å", "log10_prefactor": 11.3}, {"step": "MoF5* → MoF4* + F*", "note": "In DFT further bonds parted beyond its top.", "rev-vdW-DF2": [-0.73, 0.21, 11.0, 11.4, 11.7], "r²SCAN+rVV10": [-0.6, 0.23, 10.7, 11.2, 11.5], "optB88-vdW": [-0.73, 0.21, 10.9, 11.3, 11.6], "RPBE": [-0.98, 0.12, 12.0, 12.2, 12.3], "bonds_at_the_saddle": "Mo–F 2.96 Å", "log10_prefactor": 13.2}, {"step": "MoF4* → MoF3* + F*", "rev-vdW-DF2": [-0.45, 0.13, 11.2, 11.4, 11.6], "r²SCAN+rVV10": [-0.43, 0.14, 11.1, 11.3, 11.5], "optB88-vdW": [-0.45, 0.13, 11.2, 11.4, 11.6], "RPBE": [-0.55, 0.16, 10.8, 11.1, 11.3], "bonds_at_the_saddle": "Mo–F 3.04 Å", "log10_prefactor": 12.6}, {"step": "MoF3* → MoF2* + F*", "note": "In DFT further bonds parted beyond its top.", "rev-vdW-DF2": [-0.08, 0.08, 12.7, 12.9, 13.0], "r²SCAN+rVV10": [0.05, 0.09, 12.6, 12.8, 12.9], "optB88-vdW": [-0.08, 0.1, 12.5, 12.7, 12.8], "RPBE": [-0.26, 0.0, 13.0, 13.1, 13.1], "bonds_at_the_saddle": "Mo–F 2.54 Å", "log10_prefactor": 13.6}, {"step": "MoF2* → MoF* + F*", "rev-vdW-DF2": [-0.5, 0.07, 11.7, 11.8, 11.9], "r²SCAN+rVV10": [-0.52, 0.09, 11.5, 11.6, 11.7], "optB88-vdW": [-0.49, 0.08, 11.6, 11.8, 11.9], "RPBE": [-0.54, 0.09, 11.5, 11.6, 11.8], "bonds_at_the_saddle": "Mo–F 1.99 Å", "log10_prefactor": 12.4}, {"step": "MoF* → Mo* + F*", "rev-vdW-DF2": [0.46, 1.07, 0.5, 2.5, 3.9], "r²SCAN+rVV10": [0.5, 1.11, 0.0, 2.1, 3.6], "optB88-vdW": [0.44, 1.01, 1.1, 3.0, 4.3], "RPBE": [0.49, 1.1, 0.2, 2.3, 3.7], "bonds_at_the_saddle": "Mo–F 4.24 Å", "log10_prefactor": 11.9}, {"step": "Si* + F* → SiF*", "times": "3/2", "rev-vdW-DF2": [0.08, 0.58, 6.3, 7.4, 8.2], "r²SCAN+rVV10": [0.03, 0.66, 5.4, 6.7, 7.5], "optB88-vdW": [0.04, 0.57, 6.4, 7.5, 8.2], "RPBE": [0.02, 0.62, 5.8, 7.0, 7.8], "bonds_at_the_saddle": "F–Si 1.85 Å", "log10_prefactor": 12.5}, {"step": "SiF* + F* → SiF2*", "times": "3/2", "rev-vdW-DF2": [-0.15, 0.45, 7.6, 8.4, 9.0], "r²SCAN+rVV10": [-0.18, 0.47, 7.3, 8.2, 8.8], "optB88-vdW": [-0.2, 0.46, 7.5, 8.3, 8.9], "RPBE": [-0.13, 0.52, 6.8, 7.8, 8.4], "bonds_at_the_saddle": "F–Si 1.85 Å", "log10_prefactor": 12.3}, {"step": "SiF2* + F* → SiF3*", "times": "3/2", "rev-vdW-DF2": [-0.35, 0.08, 11.5, 11.7, 11.8], "r²SCAN+rVV10": [-0.41, 0.11, 11.2, 11.4, 11.6], "optB88-vdW": [-0.4, 0.08, 11.5, 11.6, 11.7], "RPBE": [-0.32, 0.17, 10.6, 10.9, 11.1], "bonds_at_the_saddle": "Si–F 2.72 Å", "log10_prefactor": 12.4}, {"step": "SiF3* + F* → SiF4*", "times": "3/2", "rev-vdW-DF2": [0.43, 1.08, 0.5, 2.5, 3.9], "r²SCAN+rVV10": [0.26, 1.06, 0.8, 2.7, 4.1], "optB88-vdW": [0.44, 1.1, 0.4, 2.4, 3.8], "RPBE": [0.26, 1.31, -1.9, 0.5, 2.2], "bonds_at_the_saddle": "Si–F 2.03 Å", "log10_prefactor": 12.0}, {"step": "SiF4* → SiF4(g)", "times": "3/2", "rev-vdW-DF2": [0.21, 0.21, 13.0, 13.1, 13.1], "r²SCAN+rVV10": [0.28, 0.28, 12.4, 12.7, 12.9], "optB88-vdW": [0.29, 0.29, 12.2, 12.6, 12.8], "RPBE": [-0.1, 0.0, 13.0, 13.1, 13.1], "log10_prefactor": 15.0}, {"step": "Mo* → Mo(s)", "reaction_energy_eV": {"rev-vdW-DF2": -1.19, "r²SCAN+rVV10": -1.27, "optB88-vdW": -1.19, "RPBE": -1.09}}]}, {"dose": "SiH2Cl2", "sum": "Mo(s) + 7 SiH2Cl2(g) → MoSi2(s) + 7/2 SiCl4(g) + 7 H2(g) + 3/2 Si*", "steps": [{"step": "SiH2Cl2(g) → SiH2Cl2*", "times": "7", "rev-vdW-DF2": [-1.57, 0.0, 4.9, 4.9, 4.8], "r²SCAN+rVV10": [-1.67, 0.0, 4.9, 4.9, 4.8], "optB88-vdW": [-1.44, 0.0, 4.9, 4.9, 4.8], "RPBE": [-0.77, 0.0, 4.9, 4.9, 4.8]}, {"step": "SiH2Cl2* → SiHCl2* + H*", "times": "7", "rev-vdW-DF2": [0.22, 0.22, 10.9, 11.4, 11.7], "r²SCAN+rVV10": [0.29, 0.29, 10.2, 10.7, 11.2], "optB88-vdW": [0.22, 0.22, 10.9, 11.3, 11.7], "RPBE": [0.24, 0.24, 10.7, 11.2, 11.6], "bonds_at_the_saddle": "Si–H 2.28 Å", "log10_prefactor": 13.3}, {"step": "SiHCl2* → SiHCl* + Cl*", "times": "7/2", "rev-vdW-DF2": [-0.02, 0.18, 10.6, 10.9, 11.2], "r²SCAN+rVV10": [-0.05, 0.18, 10.6, 10.9, 11.2], "optB88-vdW": [0.02, 0.21, 10.3, 10.7, 10.9], "RPBE": [0.07, 0.21, 10.3, 10.6, 10.9], "bonds_at_the_saddle": "Si–Cl 2.57 Å", "log10_prefactor": 12.5}, {"step": "SiHCl2* → SiCl2* + H*", "times": "7/2", "rev-vdW-DF2": [0.18, 0.4, 9.1, 9.8, 10.3], "r²SCAN+rVV10": [0.17, 0.36, 9.6, 10.2, 10.7], "optB88-vdW": [0.24, 0.45, 8.6, 9.4, 9.9], "RPBE": [0.36, 0.54, 7.7, 8.7, 9.3], "bonds_at_the_saddle": "Si–H 1.99 Å", "log10_prefactor": 13.4}, {"step": "SiHCl* → SiCl* + H*", "times": "7/2", "rev-vdW-DF2": [0.21, 0.21, 10.8, 11.3, 11.6], "r²SCAN+rVV10": [0.2, 0.2, 11.0, 11.4, 11.7], "optB88-vdW": [0.26, 0.26, 10.3, 10.8, 11.2], "RPBE": [0.26, 0.26, 10.3, 10.8, 11.2], "bonds_at_the_saddle": "Si–H 2.40 Å", "log10_prefactor": 13.1}, {"step": "SiCl* → Cl* + Si*", "times": "7/2", "rev-vdW-DF2": [-0.14, 0.24, 10.0, 10.4, 10.7], "r²SCAN+rVV10": [-0.07, 0.36, 8.7, 9.3, 9.8], "optB88-vdW": [-0.07, 0.27, 9.6, 10.1, 10.5], "RPBE": [0.12, 0.39, 8.4, 9.1, 9.6], "bonds_at_the_saddle": "Si–Cl 2.30 Å", "log10_prefactor": 12.5}, {"step": "SiCl2* + Cl* → SiCl3*", "times": "7/2", "rev-vdW-DF2": [-0.09, 0.25, 10.3, 10.8, 11.1], "r²SCAN+rVV10": [-0.09, 0.33, 9.4, 10.0, 10.5], "optB88-vdW": [-0.14, 0.22, 10.6, 11.0, 11.3], "RPBE": [-0.15, 0.29, 9.8, 10.4, 10.8], "bonds_at_the_saddle": "Si–Cl 3.01 Å", "log10_prefactor": 12.9}, {"step": "SiCl3* + Cl* → SiCl4*", "times": "7/2", "note": "Its top is the highest of several saddles.", "rev-vdW-DF2": [1.21, 1.47, -3.3, -0.5, 1.4], "r²SCAN+rVV10": [1.04, 1.39, -2.5, 0.1, 2.0], "optB88-vdW": [1.14, 1.47, -3.3, -0.5, 1.4], "RPBE": [0.78, 1.41, -2.6, 0.0, 1.9], "bonds_at_the_saddle": "Si–Cl 2.14 Å", "log10_prefactor": 12.4}, {"step": "SiCl4* → SiCl4(g)", "times": "7/2", "rev-vdW-DF2": [0.43, 0.43, 11.7, 12.3, 12.7], "r²SCAN+rVV10": [0.47, 0.47, 11.3, 11.9, 12.4], "optB88-vdW": [0.54, 0.54, 10.6, 11.3, 11.9], "RPBE": [-0.3, 0.0, 13.0, 13.1, 13.1], "log10_prefactor": 16.1}, {"step": "5/3 Mo(s) + Si* → 1/3 Mo5Si3(s)", "times": "3/5", "reaction_energy_eV": {"rev-vdW-DF2": -0.64, "r²SCAN+rVV10": -0.76, "optB88-vdW": -0.61, "RPBE": -0.73}}, {"step": "1/7 Mo5Si3(s) + Si* → 5/7 MoSi2(s)", "times": "7/5", "reaction_energy_eV": {"rev-vdW-DF2": -0.2, "r²SCAN+rVV10": -0.25, "optB88-vdW": -0.17, "RPBE": -0.26}}, {"step": "2 H* → H2*", "times": "7", "rev-vdW-DF2": [-0.2, 0.04, 13.0, 13.1, 13.1], "r²SCAN+rVV10": [-0.16, 0.1, 13.0, 13.1, 13.1], "optB88-vdW": [-0.27, 0.0, 13.0, 13.1, 13.1], "RPBE": [-0.3, 0.0, 13.0, 13.1, 13.1], "bonds_at_the_saddle": "H–H 1.39 Å", "log10_prefactor": 13.4}, {"step": "H2* → H2(g)", "times": "7", "rev-vdW-DF2": [0.38, 0.38, 11.6, 12.2, 12.5], "r²SCAN+rVV10": [0.45, 0.45, 10.9, 11.5, 12.0], "optB88-vdW": [0.32, 0.32, 12.2, 12.6, 12.9], "RPBE": [0.16, 0.16, 13.0, 13.1, 13.1], "log10_prefactor": 15.5}]}]}, "competing_reactions": {"fastest_steps_of_each_reactant_and_ligand": {"MoF6*": [{"step": "MoF6* + SiH3* → MoF5* + SiH3F*", "note": "Its top is the highest of several saddles. In DFT further bonds parted beyond its top.", "rev-vdW-DF2": [-1.59, 0.51, 5.7, 6.7, 7.4], "r²SCAN+rVV10": [-1.41, 0.58, 5.0, 6.1, 6.9], "optB88-vdW": [-1.45, 0.54, 5.4, 6.4, 7.2], "RPBE": [-1.05, 1.07, -0.2, 1.8, 3.2], "bonds_at_the_saddle": "Mo–F 2.04 Å, F–Si 2.13 Å", "log10_prefactor": 11.2}, {"step": "MoF6* → MoF5* + F*", "values": "as above"}, {"step": "MoF6* + Si* → MoF5* + SiF*", "rev-vdW-DF2": [-1.22, 0.73, 4.2, 5.5, 6.5], "r²SCAN+rVV10": [-1.07, 0.99, 1.4, 3.3, 4.6], "optB88-vdW": [-1.09, 0.78, 3.7, 5.2, 6.2], "RPBE": [-0.75, 1.11, 0.2, 2.2, 3.7], "bonds_at_the_saddle": "Mo–F 2.15 Å, F–Si 2.27 Å", "log10_prefactor": 12.0}, {"step": "MoF6* → MoF6(g)", "rev-vdW-DF2": [1.98, 1.98, -5.2, -1.6, 0.8], "r²SCAN+rVV10": [2.59, 2.59, -11.7, -7.0, -3.8], "optB88-vdW": [2.22, 2.22, -7.8, -3.8, -1.0], "RPBE": [1.26, 1.26, 2.5, 4.7, 6.2], "log10_prefactor": 15.7}], "SiH2Cl2*": [{"step": "SiH2Cl2* → SiHCl2* + H*", "values": "as above"}, {"step": "SiH2Cl2* → SiH2Cl* + Cl*", "rev-vdW-DF2": [0.11, 0.31, 9.3, 9.9, 10.3], "r²SCAN+rVV10": [0.23, 0.32, 9.3, 9.8, 10.3], "optB88-vdW": [0.04, 0.33, 9.1, 9.7, 10.1], "RPBE": [0.17, 0.35, 9.0, 9.6, 10.0], "bonds_at_the_saddle": "Si–Cl 2.72 Å", "log10_prefactor": 12.6}, {"step": "SiH2Cl2* → SiH2Cl2(g)", "rev-vdW-DF2": [1.57, 1.57, 0.8, 3.6, 5.5], "r²SCAN+rVV10": [1.67, 1.67, -0.3, 2.7, 4.8], "optB88-vdW": [1.44, 1.44, 2.1, 4.7, 6.5], "RPBE": [0.77, 0.77, 9.3, 10.6, 11.5], "log10_prefactor": 17.3}]}, "the_precursor_alone": {"about": "One dose and purge of the precursor on the clean face at 400 °C, in rev-vdW-DF2's simulation.", "gases_given_off_less_taken_up_per_nm2": {"MoF6(g)": -9.8, "MoF5(g)": 5.2, "SiF4(g)": 3.8, "MoF4(g)": 0.13}, "left_on_each_nm2": {"F*": 18}, "one_of_its_routes": "MoF6(g) → MoF5(g) + F*", "steps": [{"step": "MoF6(g) → MoF6*", "values": "as above"}, {"step": "MoF6* → MoF5* + F*", "values": "as above"}, {"step": "MoF5* → MoF5(g)", "rev-vdW-DF2": [2.89, 2.89, -10.7, -5.5, -1.9], "r²SCAN+rVV10": [3.13, 3.13, -13.2, -7.6, -3.7], "optB88-vdW": [2.91, 2.91, -11.0, -5.7, -2.1], "RPBE": [1.48, 1.48, 4.3, 6.9, 8.6], "log10_prefactor": 19.9}]}, "by_thermodynamics": {"about": "Each reactant's most favourable overall reaction by itself or with the film, whatever its rate, among the calculated solids and this network's gases, by rev-vdW-DF2's free energy at 300 °C.", "MoF6": {"reaction": "3/2 Mo3Si(s) + MoF6(g) → 11/2 Mo(s) + 3/2 SiF4(g)", "electronic energy, and free energy at 200, 300 and 400 °C with each gas at 1 bar, in eV": {"rev-vdW-DF2": [-4.13, -4.45, -4.52, -4.59], "r²SCAN+rVV10": [-4.44, -4.76, -4.83, -4.9], "optB88-vdW": [-4.38, -4.7, -4.77, -4.84], "RPBE": [-3.94, -4.26, -4.34, -4.4]}, "agreement": "The functionals agree on the sign at 300 °C, where they differ by up to 0.49 eV, or 11% of its mean size."}, "SiH2Cl2": {"reaction": "5/8 Mo3Si(s) + SiH2Cl2(g) → 3/8 Mo5Si3(s) + 1/2 SiCl4(g) + H2(g)", "electronic energy, and free energy at 200, 300 and 400 °C with each gas at 1 bar, in eV": {"rev-vdW-DF2": [-0.46, -0.65, -0.68, -0.71], "r²SCAN+rVV10": [-0.47, -0.66, -0.69, -0.73], "optB88-vdW": [-0.36, -0.55, -0.58, -0.62], "RPBE": [-0.33, -0.52, -0.55, -0.58]}, "agreement": "The functionals agree on the sign at 300 °C, where they differ by up to 0.14 eV, or 22% of its mean size."}}, "decomposition_in_the_gas": {"method": "Single points in Gaussian bases in our DFT code, on PBE0-D3(BJ) structures, for the single steps that a search with the learned potential OrbMol-v2 found likeliest. Saddles have transition-state theory's rates, and bonds that break without one a ceiling, from rejoining at every collision. The rates are for 10 Pa of the vapour in 100 Pa of N2, and are forward ones alone, so less is lost where the products rejoin. Surfaces, chains and routes of several steps aren't counted, and can be far faster. Against 5 measured rates of silanes' and aluminium alkyls' eliminations at high pressure, the rates were off by a mean factor of 18.1 in ωB97M-V, 19.8 in PBE0-D3(BJ) and 86.0 in r²SCAN-D4. As free-energy barriers, in ωB97M-V, 8 differences between them of over 0.2 eV (0.68 on average) were 29% off, and 100% had the right sign. So ωB97M-V missed our pass mark (tenfold, with differences under 50% off and 85% right in sign). No transition metal's rate was checked, nor the slowing at low pressure. These rates aren't in the simulation.", "MoF6": {"fastest_at_400_°C": "MoF6 → MoF5 + F", "log10 of a ceiling on the calculated channels' forward rate per second at 200, 300 and 400 °C": {"ωB97M-V": [-19.4, -12.8, -8.2], "PBE0-D3(BJ)": [-20.0, -13.2, -8.6], "r²SCAN-D4": [-26.0, -18.2, -12.8], "ωB97M(2)": [-21.4, -14.5, -9.6], "CCSD(T)": [-19.9, -13.2, -8.6]}}, "SiH2Cl2": {"fastest_at_400_°C": "SiH2Cl2 → SiHCl + HCl", "log10 of the calculated channels' forward rate per second at 200, 300 and 400 °C": {"ωB97M-V": [-18.9, -13.3, -9.4], "PBE0-D3(BJ)": [-17.4, -12.1, -8.4], "r²SCAN-D4": [-18.2, -12.7, -8.9], "ωB97M(2)": [-19.7, -14.0, -10.0], "CCSD(T)": [-19.3, -13.6, -9.7]}}}}, "simulated_growth": {"about": "Simulated every 25 °C. Growth is the metal's atoms a nm² in the last cycle, and counts from 0.15. It's unlimited, as in chemical vapour deposition, if it's over 30 or if a dose of the precursor by itself still deposits over a quarter as much after 200 to 1,900 s of it, on the shared steps, which lack any traps or routes that this cycle's add. That deposit may then still be changing, by tenfold or more. What one reactant deposits otherwise is named at about that share, and etching is a net loss of the metal. Such rates assume an endless supply of gas. Self-limited growth needn't be saturated, since the cycle may clear the residues that stop a reactant by itself. A window is where growth is self-limited, the metal's share of the deposit is within 9 at.% of the film's, the precursor doesn't go on depositing with its residues, and no foreign solid is named. One is named only if it's favoured at the end of every dose (in unlimited growth, of the precursor's), among the elements and the incomplete set of compounds, nearly all binary, that were calculated. The face also has to hold over one atom a nm² of each of its foreign elements, even if only in whole ligands, so a solid may be favoured within a window too. Of several, the one that gains most for each of its atoms is named, though another may be more stable. Where the cycles swing, and no solid passes that test in all of them, one that passes it in over half of them is named. All four functionals put every checked deposition from a halide, a carbonyl or RuO4 too far uphill, by about half of its enthalpy's mean size, so a lack of growth, or etching, may be false even where they agree.", "doubt": "MoF4 leaves as fast as its vapour pressure in the model allows at 200 to 225 °C in r²SCAN+rVV10. That rate is an upper bound, and the pressure can be several powers of ten off, so any etching, onset or end of growth there is unsure. In rev-vdW-DF2 at 175 to 400 °C a dose converts or removes nearly all of the main solid in the one layer within reach, so with a deeper reach it might go on. Near or below the simulated amounts of F*, DFT's layers rebuild the face or react, so their saturation is unsure, and a real face may go on reacting.", "rev-vdW-DF2": {"outcomes": {"50 to 75 °C": "no growth of Mo3Si", "100 to 150 °C": "self-limited growth, off the film's composition", "175 to 525 °C": "self-limited growth, off the film's composition; a dose converts or removes nearly all of the main solid within reach, so the amounts may depend on that assumed depth", "550 to 650 °C": "etching; a dose converts or removes nearly all of the main solid within reach, so the amounts may depend on that assumed depth"}, "°C": [100, 150, 200, 250, 300, 350, 400], "Mo in a cycle": [0.33, 6.6, 12, 12, 13, 14, 15], "Si in a cycle": [0.66, 13, 24, 24, 26, 28, 30], "Mo from the precursor alone": [0, 0, 0, 0, 0, 0, 0], "at_75_°C_where_the_cycles_give_no_growth": {"left_on_each_nm2": {"Si*": 9.2, "MoF*": 5.3, "SiCl*": 2.4}, "most_limiting_step": "MoF* → Mo* + F*, in the dose and purge of SiH2Cl2. Its barrier on the bare face is 1.07 eV. Made ten times faster both ways, it raises the growth a few cycles later from 0.031 to 0.3, the most of 30 tried that pile up no residue. Over the last 20 of 200 more cycles the mean growth is 0.3 with that haste, and 0.031 without. It makes a bare adatom, which real growth may not need."}}, "r²SCAN+rVV10": {"outcomes": {"50 to 100 °C": "no growth of Mo3Si", "125 to 175 °C": "self-limited growth, off the film's composition", "200 to 650 °C": "self-limited growth, off the film's composition; a dose converts or removes nearly all of the main solid within reach, so the amounts may depend on that assumed depth"}, "°C": [100, 150, 200, 250, 300, 350, 400], "Mo in a cycle": [0.081, 3.4, 12, 10, 11, 12, 14], "Si in a cycle": [0.16, 6.9, 25, 20, 22, 25, 29], "Mo from the precursor alone": [0, 0, 0, 0, 0, 0, 0], "at_100_°C_where_the_cycles_give_no_growth": {"left_on_each_nm2": {"Si*": 7.8, "MoF*": 5.2, "SiCl*": 3.8}, "most_limiting_step": "MoF* → Mo* + F*, in the dose and purge of SiH2Cl2. Its barrier on the bare face is 1.11 eV. Made ten times faster both ways, it raises the growth a few cycles later from 0.081 to 0.69, the most of 34 tried that pile up no residue. Over the last 20 of 200 more cycles the mean growth is 0.69 with that haste, and 0.081 without. It makes a bare adatom, which real growth may not need."}}, "optB88-vdW": {"outcomes": {"50 °C": "no growth of Mo3Si", "75 to 125 °C": "self-limited growth, off the film's composition", "150 to 550 °C": "self-limited growth, off the film's composition; a dose converts or removes nearly all of the main solid within reach, so the amounts may depend on that assumed depth", "575 to 650 °C": "etching; a dose converts or removes nearly all of the main solid within reach, so the amounts may depend on that assumed depth"}, "°C": [100, 150, 200, 250, 300, 350, 400], "Mo in a cycle": [1.7, 12, 11, 11, 12, 14, 15], "Si in a cycle": [3.4, 24, 22, 23, 25, 28, 30], "Mo from the precursor alone": [0, 0, 0, 0, 0, 0, 0], "at_50_°C_where_the_cycles_give_no_growth": {"left_on_each_nm2": {"Si*": 9.5, "MoF*": 5.3, "SiCl*": 2.5}, "most_limiting_step": "MoF* → Mo* + F*, in the dose and purge of SiH2Cl2. Its barrier on the bare face is 1.01 eV. Made ten times faster both ways, it raises the growth a few cycles later from 0.015 to 0.15, the most of 28 tried that pile up no residue. Over the last 20 of 200 more cycles the mean growth is 0.15 with that haste, and 0.015 without. It makes a bare adatom, which real growth may not need."}}, "RPBE": {"outcomes": {"50 to 125 °C": "no growth of Mo3Si", "150 to 175 °C": "self-limited growth, off the film's composition", "200 to 650 °C": "self-limited growth, off the film's composition; a dose converts or removes nearly all of the main solid within reach, so the amounts may depend on that assumed depth"}, "°C": [100, 150, 200, 250, 300, 350, 400], "Mo in a cycle": [0.022, 0.7, 6.1, 6.7, 7.2, 6.2, 5.4], "Si in a cycle": [0.044, 1.4, 12, 13, 14, 12, 11], "Mo from the precursor alone": [0.0053, 0, 0, 0, 0, -0.005, -0.017], "at_125_°C_where_the_cycles_give_no_growth": {"left_on_each_nm2": {"Si*": 5.7, "MoF*": 0.5, "SiCl*": 0.12}, "most_limiting_step": "MoF6* → MoF5* + F*, in the dose and purge of MoF6. Its barrier on the bare face is 1.03 eV. Made ten times faster both ways, it raises the growth a few cycles later from 0.12 to 0.56, the most of 27 tried that pile up no residue. Over the last 20 of 200 more cycles the mean growth is 0.57 with that haste, and 0.12 without."}}, "rev-vdW-DF2, if every adsorbate crowds every other": {"50 to 75 °C": "no growth of Mo3Si", "100 to 175 °C": "self-limited growth, off the film's composition", "200 to 400 °C": "self-limited growth, off the film's composition; a dose converts or removes nearly all of the main solid within reach, so the amounts may depend on that assumed depth", "425 to 500 °C": "no growth of Mo3Si", "525 °C": "self-limited growth, off the film's composition; a dose converts or removes nearly all of the main solid within reach, so the amounts may depend on that assumed depth", "550 to 650 °C": "etching; a dose converts or removes nearly all of the main solid within reach, so the amounts may depend on that assumed depth"}, "rev-vdW-DF2, if a metal atom can join or leave the film with one halogen, as at a kink": {"50 to 375 °C": "self-limited growth, off the film's composition; a dose converts or removes nearly all of the main solid within reach, so the amounts may depend on that assumed depth", "400 to 650 °C": "etching; a dose converts or removes nearly all of the main solid within reach, so the amounts may depend on that assumed depth"}}, "one_simulated_cycle": {"about": "Cycle 7 of rev-vdW-DF2's simulation at 250 °C, on each nm². Only the largest amounts are given.", "doses": [{"dose": "MoF6", "gases_given_off_less_taken_up": {"MoF6(g)": -35, "MoF5(g)": 22, "SiF4(g)": 17, "SiF2(g)": 4.9, "MoF4(g)": 0.072}, "left_after_its_purge": {"F*": 18}, "change_in_solids": {"Mo(s)": 17, "MoSi2(s)": -5.0}}, {"dose": "SiH2Cl2", "gases_given_off_less_taken_up": {"SiH2Cl2(g)": -22000, "H2(g)": 22000, "SiCl2(g)": 22000, "SiCl4(g)": 33, "SiHCl3(g)": 27, "SiCl3F(g)": 3.9, "SiCl2F2(g)": 3.4}, "left_after_its_purge": {"Si*": 12}, "change_in_solids": {"MoSi2(s)": 17, "Mo(s)": -17}}]}, "simulated_window_up_to_400_°C": {"rev-vdW-DF2": "none", "r²SCAN+rVV10": "none", "optB88-vdW": "none", "RPBE": "none", "agreement": "No functional has one.", "rev-vdW-DF2, if every adsorbate crowds every other": "none", "rev-vdW-DF2, if a metal atom can join or leave the film with one halogen, as at a kink": "none", "self-limited growth, without the window's other conditions": {"rev-vdW-DF2": "100 to 400 °C", "r²SCAN+rVV10": "125 to 400 °C", "optB88-vdW": "75 to 400 °C", "RPBE": "150 to 400 °C"}}}